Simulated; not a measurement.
{"formula": "Ba2NiPtO6", "space_group": "P-3m1", "property": "Seebeck coefficient against doping and temperature", "of": {"carriers": "holes"}, "method": {"name": "Boltzmann equation at a constant relaxation time, on HSE06's bands with spin–orbit coupling, as our own script fitted them to its levels and r²SCAN's", "program": "The DFT code and BoltzTraP2 26.3.1", "known_error": "In our only tests with gaps over 1 eV in r²SCAN, on three oxides and TiCoSb, whose gaps reach 2.2 eV, it fell short of all 14 measured coefficients, typically by a third."}, "notes": ["BoltzTraP2 interpolated the bands from 64 k-points that symmetry leaves distinct, and misses further points near the edges by about 4 meV.", "Each mass is that of one parabolic band with as many holes and the same conductivity or Seebeck coefficient.", "The values without an axis are for grains of all orientations side by side.", "While one sign of carrier conducts, the coefficient depends on how the relaxation time changes with energy, and not on its length. The second set of values has scattering in proportion to the density of states, which in doped crystals missed measurements by more, nearly always falling short, and sometimes had the wrong sign.", "Doping only moves the Fermi level in the static crystal's bands, which is crude at 10²¹ per cm³. Phonon drag and polarons are left out, and whether the crystal can be so doped or so heated isn't calculated.", "The remaining notes are on the crystal's structure and ground state.", "In a compound of low-spin Fe, Co or Ni without moments, the gap in r²SCAN+U can be too wide as well as too narrow.", "With spin–orbit coupling a gap in r²SCAN+U is usually too narrow, so it needn't be nearer the real one than the gap without."], "caution": "Some of these results are doubtful; see the notes after them.", "values": {"net_doping_per_cm3": [1e+18, 1e+19, 1e+20, 1e+21], "seebeck_coefficient_microvolt_per_K": {"300 K": [734, 536, 337, 142], "600 K": [786, 588, 389, 189], "900 K": [812, 614, 415, 215]}, "seebeck_coefficient_with_scattering_by_density_of_states_microvolt_per_K": {"300 K": [693, 494, 297, 103], "600 K": [767, 568, 370, 175], "900 K": [821, 623, 425, 231]}, "seebeck_coefficient_by_axis_microvolt_per_K": {"a": {"300 K": [731, 532, 335, 142], "600 K": [792, 593, 395, 197], "900 K": [823, 624, 426, 227]}, "c": {"300 K": [736, 538, 339, 142], "600 K": [782, 583, 385, 184], "900 K": [804, 605, 407, 205]}}, "conductivity_over_relaxation_time_1e18_per_ohm_m_s": {"300 K": [0.0057, 0.057, 0.56, 4.9], "600 K": [0.0033, 0.033, 0.32, 2.9], "900 K": [0.0022, 0.022, 0.22, 2.0]}, "conductivity_over_relaxation_time_by_axis_1e18_per_ohm_m_s": {"a": {"300 K": [0.0036, 0.036, 0.35, 3.0], "600 K": [0.0021, 0.021, 0.2, 1.8], "900 K": [0.0014, 0.014, 0.14, 1.3]}, "c": {"300 K": [0.0099, 0.099, 0.98, 8.7], "600 K": [0.0056, 0.056, 0.56, 5.0], "900 K": [0.0037, 0.037, 0.37, 3.3]}}, "fermi_level_below_the_valence_band_top_eV": {"300 K": [-0.17, -0.11, -0.05, 0.03], "600 K": [-0.39, -0.27, -0.15, -0.02], "900 K": [-0.63, -0.45, -0.27, -0.09]}, "conductivity_mass_in_electron_masses": {"300 K": [5.0, 5.0, 5.0, 5.7], "600 K": [8.6, 8.6, 8.7, 9.8], "900 K": [13, 13, 13, 14]}, "seebeck_mass_in_electron_masses": {"300 K": [6.4, 6.4, 6.4, 5.7], "600 K": [4.8, 4.8, 4.8, 4.4], "900 K": [3.9, 3.9, 3.9, 3.6]}, "highest_power_factor_over_relaxation_time_1e10_W_per_m_K2_s": {"300 K": 11, "600 K": 10, "900 K": 9.2}, "doping_at_that_power_factor_per_cm3": {"300 K": 6e+20, "600 K": 9e+20, "900 K": 1e+21}, "seebeck_coefficient_at_that_power_factor_microvolt_per_K": {"300 K": 184, "600 K": 196, "900 K": 215}, "gap_of_these_bands_eV": 2.47}, "structure": {"cell": {"a": 5.672, "c": 5.134}, "sites": [["Ba", "2d", "1/3", "2/3", 0.2148], ["Ni", "1a", 0, 0, 0], ["Pt", "1b", 0, 0, 0.5], ["O", "6i", 0.1495, 0.8505, 0.7703]], "relaxed_in": "r²SCAN+U (U = 2.4 eV on Ni)", "starting_structure": "a calculated one from the Alexandria database"}, "ground_state": {"method": "r²SCAN+U", "program": "dft", "energy_above_hull_meV_per_atom": 14, "magnetic_order": "none"}, "notes_on_the_results": {"notes": ["The bands are r²SCAN's, corrected by a fit to HSE06's own levels at 42 k-points. Near the edges the fit misses a point that is left out of it by about 5 meV, on average.", "The bands have a gap of 2.47 eV, against a gap of 1.12 eV in r²SCAN with spin–orbit coupling.", "Within 0.3 eV of their top, the valence bands have maxima at H (2 valleys), at Γ (one valley, 0.07 eV lower) and at Γ (one valley, 0.25 eV lower). Valleys with a barrier of under 15 meV between them count as one.", "The highest power factor is sought among the dopings of 10¹⁷ to 10²¹ per cm³ that give the coefficient the carriers' own sign, and leave the Fermi level within 0.5 eV of the gap. At 900 K it is still rising at one of those limits."]}, "run_times": {"this_property": ["r²SCAN single point, 2 runs (10 atoms): 8 s (80 k-points) and 13 s (384 k-points) on 4 vCPUs (AMD EPYC).", "r²SCAN single point with band energies, 3 runs (10 atoms, 80 k-points): from 8 s (bands at 11 k-points) to 19 s (bands at 74 k-points) on 4 vCPUs (AMD EPYC), summing to 36 s.", "r²SCAN+SOC single point with band energies, 3 runs (10 atoms, 80 k-points): from 8 s (bands at 19 k-points) to 17 s (bands at 51 k-points) on 16 vCPUs (Intel Xeon), summing to 40 s.", "r²SCAN+SOC single point with band energies (10 atoms, 80 k-points, bands at 10 k-points): 42 s on 4 vCPUs (Intel Xeon).", "Gaussian-process model of a hybrid's correction to the bands, 3 runs: 1 s each on 4 vCPUs (AMD EPYC), summing to 3 s.", "HSE06+SOC single point with band energies, 2 runs (10 atoms, 36 k-points, light settings): 89 s (bands at 18 k-points) and 1.7 min (bands at 14 k-points) on 16 vCPUs (Intel Xeon).", "BoltzTraP2, band interpolation and Boltzmann transport (10 atoms, 8 bands, 64 irreducible k-points): 4 s on 4 vCPUs (AMD EPYC).", "BoltzTraP2, band interpolation and search for valleys (10 atoms, 8 bands, 64 irreducible k-points): 2 s on 4 vCPUs (AMD EPYC).", "Together these used 68 vCPU-minutes."]}}